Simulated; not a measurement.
{"formula": "YIr2Al3", "space_group": "P6/mmm", "property": "relaxed structure and formation energy", "method": {"name": "r²SCAN", "program": "our DFT code", "known_error": "On alloys and other crystals with few anions or none in our tests, it missed measured formation enthalpies by 0.05 eV per atom and volumes by 1.5% on average. Its competing phases and elements may have used any of our builds. Put on one zero, their energies agreed within 0.13 meV per atom in nine of ten, but about one magnetic run in fifty ended in another state."}, "notes": ["A learned potential took the relaxation's first steps, and DFT finished it. No distortion of lower symmetry was looked for, except any that an order of spins or orbitals brings, so the crystal may be unstable against one.", "The values with spin–orbit coupling rest on a further run, with no atom moved and the spins started along c. All the others leave it out. In our tests on six compounds, our DFT code and VASP differed by 0.01 eV per atom on average in the coupling's effect on the formation energy.", "The hull is built from a list of measured and predicted phases of these elements, in the same method. Most of those were relaxed by a learned potential and then loosely by DFT, which in a few left the potential's cell as it was.", "In our tests the cohesive energies of 22 transition metals missed by 0.4 eV per atom on average, and a compound carries its elements' errors in proportion.", "The states at the Fermi level are averaged over about 0.1 eV.", "The formation energy is relative to hcp Y (ferromagnetic in r²SCAN, unlike the real metal; the moments lower that metal by about 40 meV per Y atom), fcc Ir and fcc Al.", "Our list of phases has no other structure of this formula, so none was compared."], "caution": "Some of these results are doubtful; see the notes after them.", "values": {"formation_energy_eV_per_atom": -0.905, "energy_above_hull_meV_per_atom": 87, "cohesive_energy_eV_per_atom": 5.76, "band_gap_eV": 0.0, "states_at_fermi_level_per_eV_per_atom": 0.39, "unenhanced_sommerfeld_coefficient_mJ_per_K2_per_mol_of_atoms": 0.93, "density_g_per_cm3": 8.99, "volume_Å3_per_atom": 17.06, "magnetic_order": "ferromagnetic", "kind_of_order_is_decided_in_this_method": false, "net_moment_μB_per_formula_unit": 0.53, "formation_energy_with_spin_orbit_eV_per_atom": -0.893, "band_gap_with_spin_orbit_eV": 0.0, "states_at_fermi_level_with_spin_orbit_per_eV_per_atom": 0.4, "dimensions_of_bonding": 3, "is_polar": false, "nearest_neighbours_Å": {"Ir–Al": 2.56, "Y–Ir": 3.11}, "neighbours": {"Y": "6 Ir at 3.11 Å and 12 Al at 3.38 Å", "Ir": "6 Al at 2.56 Å, 3 Y at 3.11 Å and 3 Ir at 3.11 Å", "Al": "4 Ir at 2.56 Å, 4 Al at 2.69 Å and 4 Y at 3.38 Å [icosahedron]"}, "lowest_mixture_of_other_formulas": [{"formula": "Y2Ir3Al9", "space_group": "Cmcm", "share_of_atoms": 0.389, "formation_energy_eV_per_atom": -0.941, "structure_is_from": "the Materials Project"}, {"formula": "YIrAl", "space_group": "Pnma", "share_of_atoms": 0.333, "formation_energy_eV_per_atom": -1.014, "structure_is_by_analogy": true}, {"formula": "IrAl", "space_group": "Pm-3m", "share_of_atoms": 0.278, "formation_energy_eV_per_atom": -1.037, "structure_is_from": "the Materials Project"}], "energy_above_that_mixture_meV_per_atom": 87}, "structure": {"cell": {"a": 5.388, "c": 4.071}, "sites": [["Y", "1a", 0, 0, 0], ["Ir", "2c", "1/3", "2/3", 0], ["Al", "3g", 0.5, 0, 0.5]], "relaxed_in": "r²SCAN", "before_relaxation": {"source": "a calculated one from the Alexandria database", "space_group": "P6/mmm", "cell": {"a": 5.41, "c": 4.102}, "sites": [["Y", "1a", 0, 0, 0], ["Ir", "2c", "1/3", "2/3", 0], ["Al", "3g", 0.5, 0, 0.5]]}}, "notes_on_the_results": {"notes": ["The magnetic order is undecided, since the lowest states are too close to rank with confidence. DFT often gives a metal weak moments that the real one lacks, so this one's may not be real."]}, "run_times": {"relaxation_and_ground_state": ["The learned potential PET-MAD, first guess at the structure, which DFT may not use (6 atoms): 14 s on 4 vCPUs (AMD EPYC).", "Our DFT code, r²SCAN single point, 11 runs: from 4 s (6 atoms, 432 k-points, light settings) to 27 s (6 atoms, 972 k-points, spin-polarised) on 4 vCPUs (Intel Xeon), summing to 2.4 min.", "Our DFT code, r²SCAN single point, 2 runs (12 atoms, spin-polarised, light settings): 18 s (216 k-points) and 45 s (240 k-points) on 16 vCPUs (Intel Xeon).", "Our DFT code, r²SCAN relaxation (6 atoms, 441 k-points, 5 steps): 16 s on 4 vCPUs (Intel Xeon).", "Our DFT code, r²SCAN relaxation (6 atoms, 972 k-points, spin-polarised, 4 steps): 11 s on 16 vCPUs (AMD EPYC).", "Our DFT code, r²SCAN single point with band energies (6 atoms, 972 k-points, bands at 171 k-points, spin-polarised): 8 s on 16 vCPUs (AMD EPYC).", "Our DFT code, r²SCAN single point with density of states (6 atoms, 252 k-points, 2,016-point k-mesh for the density of states, spin-polarised): 23 s on 4 vCPUs (Intel Xeon).", "Our DFT code, r²SCAN+SOC single point with density of states (6 atoms, 252 k-points, 2,016-point k-mesh for the density of states): 13 s on 16 vCPUs (AMD EPYC).", "Together these used 38 vCPU-minutes."]}}